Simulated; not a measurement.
{"formula": "Y2O3", "space_group": "C2/m", "property": "point defect", "of": {"defect": "interstitial O"}, "method": {"name": "HSE06 supercell at one k-point, with the atoms held where r²SCAN left them after a search in PBEsol, and corrected for its size", "program": "VASP 6.6.1, with our DFT code for the band gap and the permittivities, and pydefect 0.10.1 for the correction", "known_error": "This sort of defect wasn't checked systematically, but donors' levels deeper than 0.1 eV were 0.3 eV from measured ones on average, and anion vacancies' 0.5 eV."}, "notes": ["Charges from +2 to −2 were calculated, in a supercell of 75 atoms whose images lie 10.2 Å apart. There, at one mean-value k-point, away from Γ, VASP relaxed 20 defect structures with PBEsol, and then, with r²SCAN, the best at each charge that the defect held. A relaxation stops, often at its first step in the second functional, once it is predicted to gain under 4 meV more in the first or 8 meV in the second, and that gain is counted. One that runs out of steps may have up to 50 meV left. The size correction (after Kumagai and Oba) uses a static permittivity of 17 to 26 by axis.", "Only its likeliest places were calculated, so a lower one may have been missed.", "The remaining notes are on the crystal's structure and ground state.", "A real form can lie above another if it is made at high pressure or temperature. DFT can also misrank two forms, as r²SCAN puts rutile above anatase, and hcp Co above bcc.", "The gap in r²SCAN is typically 20 to 30% too narrow, by our tests."], "caution": "Some of these results are doubtful; see the notes after them.", "values": {"stable_charges": null, "transition_levels": null}, "structure": {"cell": {"a": 13.947, "b": 3.489, "c": 8.613, "beta": 100.2}, "sites": [["Y", "4i", 0.1353, 0, 0.4875], ["Y", "4i", 0.1906, 0, 0.137], ["Y", "4i", 0.4671, 0, 0.1866], ["O", "2a", 0, 0, 0], ["O", "4i", 0.0291, 0, 0.6569], ["O", "4i", 0.2934, 0, 0.3767], ["O", "4i", 0.3254, 0, 0.0302], ["O", "4i", 0.3724, 0, 0.7177]], "relaxed_in": "r²SCAN", "starting_structure": "a calculated one from the Materials Project"}, "ground_state": {"method": "r²SCAN", "program": "our DFT code", "energy_above_hull_meV_per_atom": 34, "magnetic_order": "none"}, "notes_on_the_results": {"notes": ["VASP then ran HSE06 on five of the defect's structures and on the perfect cell, with the atoms held. Those are the states that were stable in r²SCAN or might become so, and the hybrid hasn't tested any other charge. The valence-band top is the perfect cell's highest level, moved by r²SCAN's step from its k-point to the true top, and the gap of 5.6 eV is HSE06's by our DFT code.", "Its levels in HSE06 aren't settled, since not every run finished soundly.", "Counting from the valence-band top, the study from r²SCAN's energies, in the same gap, has (+1/0) at 0.31 eV; (0/−2) at 2.41 eV.", "These further numbers aren't settled. By HSE06's own states, at +1, 0, −1 and −2, (+1/0) lies 0.02 eV above the valence-band top, and (0/−2) lies 2.49 eV above the valence-band top.", "The remaining notes are on the crystal's structure and ground state.", "The crystal lies 34 meV per atom above another structure of this formula, a measured one (COD 1513300) in space group Ia-3."]}, "run_times": {"this_property": ["Our DFT code, r²SCAN single point (15 atoms, 60 k-points): 8 s on 4 vCPUs (AMD EPYC).", "Our DFT code, HSE06 single point with band energies (15 atoms, 36 k-points, bands at 3 k-points): 51 s on 16 vCPUs (AMD EPYC).", "Our DFT code, r²SCAN single point with band energies (15 atoms, 108 k-points, bands at 4 k-points): 9 s on 4 vCPUs (AMD EPYC).", "Our DFT code, r²SCAN DFPT Γ-point phonons, permittivity and Born charges with their ground state (15 atoms, 60 k-points, further k-points of its own for the field's response): 31 s on 16 vCPUs (Intel Xeon).", "pydefect, finite-size charge corrections, 21 runs: 2 to 3 s each on 4 vCPUs, summing to 49 s.", "Its runs, timed or not, include those on the perfect crystal, and the semilocal search for the defect's structures."]}}